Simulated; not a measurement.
{"formula": "InSe", "space_group": "R3m", "property": "a dopant's or impurity's charge states, levels and formation energy", "of": {"defect": "Sb on Se's site", "site": ["Se", "3a", 0, 0, 0.2832]}, "series": ["Guests on Se's site in InSe (R3m)", "Sb on Se's site in different crystals"], "results": {"r²SCAN+rVV10": {"method": {"name": "r²SCAN+rVV10 supercell at one k-point, searched from several starting structures in PBEsol, corrected for its size, and set against HSE06's band edges, with the energies of the states that are stable or nearly so from a larger supercell of 128 atoms at four k-points", "program": "VASP 6.6.1 for the supercells and the alignment of the band edges, and our DFT code for the host's permittivities, gap in HSE06 and competing phases, with our own scripts for the search, the relaxations and the size correction", "known_error": "As it's run here, 23 levels of single acceptors were 0.20 eV from measured ones on average, or 48% of their mean depth, and mostly too deep. It gave no value for 1 more, which may be the harder ones. The tests of the method as it's run here weren't blind: the calculation, and our rules for which values count, were refined after results on those cases had been seen, though nothing was fitted to them. With earlier builds and no larger supercell, a blind test missed our pass mark on 15 acceptors, whose depths were 0.20 eV from measured ones on average (75% of the mean depth), and mostly too large. Formation energies were checked only for 8 interstitial 3d metals in Si, and were 0.43 eV (16%) from measured ones on average, and mostly too low.", "formation_energies": "They are VASP's, all raised by 0.01 eV, which is our DFT code's difference from it on single points at a charge of −1, each with its own elements. That is because VASP's PAW files here are lighter."}, "values": {"host_band_gap_in_HSE06_eV": 1.16, "stable_charges": [0, -1], "transition_levels": [{"charges": "0/-1", "above_valence_band_eV": 0.15, "below_conduction_band_eV": 1.0}], "formation_energy_with_fermi_level_at_valence_band_top_eV": {"0": 1.36, "-1": 1.51}, "formation_energy_with_fermi_level_in_mid_gap_eV": 0.93, "growth_for_these_energies": {"favours_the_defect": "most", "chemical_potentials_from_elements_at_0_K_eV": {"Sb": -0.41, "Se": -1.31}, "in_equilibrium_with": ["solid InSb from the Materials Project"]}, "unpaired_electrons": {"0": 1, "-1": 0}}, "bader_charges": {"method": "Bader's partition of r²SCAN+rVV10's density in our DFT code, on VASP's structures and spins, in units of e. They are usually much smaller than formal charges.", "by_the_cell's_charge": {"0": {"guest": -0.28, "atom_that_it_replaces": -0.77, "nearest_neighbours": [{"element": "In", "count": 3, "mean_charge": 0.6, "in_the_perfect_crystal": 0.77}]}, "−1": {"guest": -0.33, "atom_that_it_replaces": -0.77, "nearest_neighbours": [{"element": "In", "count": 3, "mean_charge": 0.57, "in_the_perfect_crystal": 0.77}]}}}, "second_code": {"method": "Our DFT code repeated the stable states in r²SCAN+rVV10 as single points on VASP's structures and spins, with its own PAW files and its own energies of the elements. It then searched each for a lower electronic state, with the spin free and the atoms held. The structures, the band edges, any change in a larger supercell and any hydrogen-like estimate are taken from the first calculation, so those aren't checked.", "levels_above_valence_band": {"(0/−1)": {"VASP_eV": 0.15, "dft_eV": 0.15, "difference_as_percent_of_the_gap": 0.3}}, "formation_energy_from_the_elements_in_mid_gap": {"VASP_eV": 1.83, "dft_eV": 1.84, "difference_as_percent": 0.3}, "search_by_charge": {"0": "It found no state more than 0.05 eV lower.", "−1": "It found no state more than 0.05 eV lower."}}}, "HSE06": {"method": {"name": "HSE06 supercell at one k-point, with the atoms relaxed from where r²SCAN+rVV10 left them after a search in PBEsol, and corrected for its size, with r²SCAN+rVV10's changes of energy in a larger supercell of 128 atoms at four k-points", "program": "Our DFT code, after the semilocal runs in VASP 6.6.1, with our own scripts for the search, the relaxations and the size correction", "known_error": "As it's run here, 22 levels of single acceptors were 0.12 eV from measured ones on average, or 29% of their mean depth. It gave no value for 2 more, which may be the harder ones. The tests of the method as it's run here weren't blind: the calculation, and our rules for which values count, were refined after results on those cases had been seen, though nothing was fitted to them."}, "values": {"host_band_gap_eV": 1.15, "stable_charges": [0, -1], "transition_levels": [{"charges": "0/-1", "above_valence_band_eV": 0.27, "below_conduction_band_eV": 0.88, "doubt": "Its hole may be widely spread, which in so small a cell makes it too deep"}]}}, "DD-RSH-CAM": {"method": {"name": "DD-RSH-CAM supercell at one k-point, with the atoms relaxed from where r²SCAN+rVV10 left them after a search in PBEsol, and corrected for its size, with r²SCAN+rVV10's changes of energy in a larger supercell of 128 atoms at four k-points", "program": "Our DFT code, after the semilocal runs in VASP 6.6.1, with our own scripts for the search, the relaxations and the size correction", "known_error": "As it's run here, 20 levels of single acceptors were 0.53 eV from measured ones on average, or 122% of their mean depth, and mostly too deep. We count that as a miss. It gave no value for 4 more, which may be the harder ones. The tests of the method as it's run here weren't blind: the calculation, and our rules for which values count, were refined after results on those cases had been seen, though nothing was fitted to them."}, "values": {"stable_charges": null, "transition_levels": null}}}, "agreement": "The functionals r²SCAN+rVV10 and HSE06 agree that this defect can turn negative (an acceptor level), and that it is stable at a charge of 0 and −1. A level counts here however deep it is, and needn't dope the crystal. The defect has no settled list of charges in DD-RSH-CAM. The one level that can be compared is (0/−1): r²SCAN+rVV10 and HSE06 put it 13% and 23% of the way up their gaps, and differ by 10% of the gap. Levels that aren't settled in DD-RSH-CAM are left out of this comparison, and may differ more. These results aren't independent: the hybrids start from r²SCAN+rVV10's structures and spins, or from each other's, and try no other charge, and r²SCAN+rVV10 takes HSE06's band edges.", "formation_energy_from_the_elements_in_mid_gap": {"about": "The guest comes from its element at 0 K, and any atom that it replaces returns to its own, so no compound limits their chemical potentials. The Fermi level is in the middle of HSE06's gap, and each method has its own lowest charge there. The elements have r²SCAN's structures and magnetic orders in each method, but for weak moments and moves worth under 0.05 eV, and any change that r²SCAN found in a larger supercell is added in each. Unless it's noted otherwise, the r²SCAN and rev-vdW-DF2 values are VASP's, shifted by our DFT code's difference from it on single points in r²SCAN. The HSE06 value comes from the same code and supercells as its levels, with no dispersion forces. The rev-vdW-DF2 value comes from single points in VASP on r²SCAN's structures and spins, at each charge within 0.5 eV of the lowest in r²SCAN. HSE06's and rev-vdW-DF2's formation energies haven't been checked against measurements.", "r²SCAN+rVV10": {"program": "VASP, shifted towards our DFT code", "charge": -1, "energy_eV": 1.84}, "HSE06": {"program": "our DFT code", "charge": -1, "energy_eV": 1.86, "by_charge_with_fermi_level_at_valence_band_top_eV": {"0": 2.17, "−1": 2.44}}, "rev-vdW-DF2": {"program": "VASP, shifted towards our DFT code", "charge": -1, "energy_eV": 1.7}, "agreement": {"on_the_sign": "they agree", "spread_eV": 0.16, "spread_as_percent_of_the_mean_size": 9}}, "explaining_quantities": {"about": "These are for the first supercell, and the charges that came out stable, except those whose energy is only an estimate. Each functional relaxes from the last one's structure, and stops once it's predicted to gain under 8 meV more (16 in r²SCAN, after its first step), so distances may be a few hundredths of an Å off its own minimum, or still the last one's. One k-point can split bonds that should be equal, by as much as 6% for a soft centre in a narrow gap, and so a splitting of that size doesn't show a real distortion. A guest's move off its site may be false too. Orbitals are Kohn–Sham ones at the supercell's one k-point, which misses the band edges, and count from that functional's own valence-band top with no correction for the cell's charge, so they aren't transition levels. The nearest atoms needn't all be bonded.", "host_band_edges_on_r²SCAN+rVV10's_structure_with_the_mean_potentials_aligned": {"r²SCAN+rVV10": {"valence_band_top_eV": 0.0, "conduction_band_bottom_eV": 0.79}, "HSE06": {"valence_band_top_eV": -0.2, "conduction_band_bottom_eV": 0.96}}, "host_static_permittivity_in_r²SCAN_principal_values": [7.6, 10.7, 10.7], "r²SCAN+rVV10": {"moments_and_shares": "within VASP's atomic spheres", "nearest_atoms_of_the_replaced_atom_Å": {"In": [2.65, 2.65, 2.65]}, "by_charge": {"0": {"nearest_atoms_Å": {"In": [2.76, 2.77, 2.77]}, "guest_off_its_site_Å": 0.33, "largest_move_of_a_host_atom_Å": 0.11, "the_cell's_moment_μB": 1, "moment_on_the_guest_μB": 0.11, "highest_filled_orbital": {"eV": 0.01, "percent_on_the_guest": 10}, "lowest_empty_orbital": {"eV": 0.18, "percent_on_the_guest": 14}}, "-1": {"nearest_atoms_Å": {"In": [2.76, 2.76, 2.77]}, "guest_off_its_site_Å": 0.38, "largest_move_of_a_host_atom_Å": 0.1, "the_cell's_moment_μB": 0, "highest_filled_orbital": {"eV": 0.09, "percent_on_the_guest": 11}, "lowest_empty_orbital": {"eV": 1.71, "percent_on_the_guest": 1}}}}, "HSE06": {"moments_and_shares": "Hirshfeld's and Voronoi's, in our DFT code", "nearest_atoms_of_the_replaced_atom_Å": {"In": [2.64, 2.64, 2.64]}, "by_charge": {"0": {"nearest_atoms_Å": {"In": [2.76, 2.76, 2.76]}, "guest_off_its_site_Å": 0.32, "largest_move_of_a_host_atom_Å": 0.11, "the_cell's_moment_μB": 1, "moment_on_the_guest_μB": 0.24, "highest_filled_orbital": {"eV": 0.0, "percent_on_the_guest": 12}, "lowest_empty_orbital": {"eV": 0.4, "percent_on_the_guest": 20}}, "-1": {"nearest_atoms_Å": {"In": [2.76, 2.76, 2.76]}, "guest_off_its_site_Å": 0.41, "largest_move_of_a_host_atom_Å": 0.11, "the_cell's_moment_μB": 0, "highest_filled_orbital": {"eV": 0.09, "percent_on_the_guest": 14}, "lowest_empty_orbital": {"eV": 2.13, "percent_on_the_guest": 1}}}}, "DD-RSH-CAM": {"moments_and_shares": "Hirshfeld's and Voronoi's, in our DFT code", "nearest_atoms_of_the_replaced_atom_Å": {"In": [2.64, 2.64, 2.64]}, "by_charge": {"0": {"is_settled": false, "nearest_atoms_Å": {"In": [2.77, 2.77, 2.77]}, "guest_off_its_site_Å": 0.32, "largest_move_of_a_host_atom_Å": 0.11, "the_cell's_moment_μB": 1, "moment_on_the_guest_μB": 0.25, "highest_filled_orbital": {"eV": -0.02, "percent_on_the_guest": 12}, "lowest_empty_orbital": {"eV": 0.66, "percent_on_the_guest": 21}}, "-1": {"is_settled": false, "nearest_atoms_Å": {"In": [2.77, 2.77, 2.77]}, "guest_off_its_site_Å": 0.41, "largest_move_of_a_host_atom_Å": 0.1, "the_cell's_moment_μB": 0, "highest_filled_orbital": {"eV": 0.07, "percent_on_the_guest": 14}, "lowest_empty_orbital": {"eV": 2.39, "percent_on_the_guest": 1}}}}}, "structure": {"host": {"relaxed_in": "r²SCAN+rVV10", "relaxed_by": "our DFT code", "cell": {"a": 4.019, "c": 25.252}, "sites": [["In", "3a", 0, 0, 0], ["In", "3a", 0, 0, 0.1103], ["Se", "3a", 0, 0, 0.2832], ["Se", "3a", 0, 0, 0.4938]], "starting_structure": "a calculated one from the Materials Project"}, "defect_in_r²SCAN+rVV10": {"supercell_vectors_Å": [[-8.038, 2.32, -8.417], [-2.01, -8.122, -8.417], [-10.048, 1.16, 8.417]], "the_16_nearest_atoms_from_the_guest_by_charge_Å": {"0": [["In", 0.01, -2.32, 1.5], ["In", 2.01, 1.16, 1.5], ["In", -2.0, 1.17, 1.52], ["Se", 2.01, -1.15, -2.74], ["Se", 0.01, 2.3, -2.76], ["Se", -1.99, -1.15, -2.76], ["In", 0.01, 0.0, -4.06], ["Se", -2.03, 3.54, 0.35], ["Se", 2.05, -3.53, 0.33], ["Se", -4.09, 0.01, 0.35], ["Se", -2.05, -3.55, 0.34], ["Se", 4.11, 0.0, 0.33], ["Se", 2.06, 3.56, 0.35], ["In", -4.0, -2.31, 1.61], ["In", 0.02, -2.34, 4.31], ["In", 4.02, -2.31, 1.59]], "-1": [["In", -1.95, 1.14, 1.59], ["In", 0.01, -2.27, 1.58], ["In", 1.97, 1.14, 1.58], ["Se", 2.04, -1.16, -2.72], ["Se", -2.02, -1.16, -2.74], ["Se", 0.03, 2.34, -2.74], ["In", 0.02, 0.0, -3.98], ["Se", -2.03, 3.52, 0.4], ["Se", -2.04, -3.52, 0.38], ["Se", -4.07, 0.01, 0.41], ["Se", 2.04, -3.53, 0.39], ["Se", 2.05, 3.53, 0.38], ["Se", 4.09, 0.01, 0.38], ["In", 4.01, -2.31, 1.63], ["In", -4.0, -2.31, 1.65], ["In", 0.01, 4.63, 1.64]]}}}, "notes": {"on all the methods": ["Charges from +1 to −1 were calculated, in a supercell of 48 atoms whose images lie 11.9 Å apart. There, at one mean-value k-point, away from Γ, VASP relaxed 31 defect structures with PBEsol, and then, with r²SCAN+rVV10, the best at each charge that the defect held. A relaxation stops, often at its first step in the second functional, once it is predicted to gain under 4 meV more in the first or 8 meV in the second (16 after its first step), and that gain is counted. One that runs out of steps may have up to 50 meV left. The size correction (after Kumagai and Oba) uses a static permittivity of 7.6 to 10.7 by axis. Of the structures in PBEsol, 12 began from random distortions on the reported site, at charges of +1, 0 and −1. Where PBEsol left other forms near the best there, the lowest few were relaxed in r²SCAN+rVV10 too. That stage found no clearly lower state that is counted. Each of two sites of Se had its own search through the charges. The numbers here are for the site Se1, on which the defect costs least in r²SCAN+rVV10, to within 0.05 eV, at a charge of 0.", "An element's sites are numbered in the order in which the structure lists them.", "Every value leaves out spin–orbit coupling, which in r²SCAN+rVV10 narrows the host's gap by 0.02 eV (3%).", "The host was relaxed with its symmetry kept. On a coarser k-mesh that both codes took, VASP's gap with the supercell's PAW files differs from our DFT code's in HSE06 by −0.017 eV (−1.5%), and in DD-RSH-CAM by −0.008 eV (−0.5%).", "DD-RSH-CAM's share of exact exchange comes from the electronic permittivity in r²SCAN, and wasn't made self-consistent. Fitted to the screening in the random-phase approximation on r²SCAN's bands, its inverse range is 1.18 Å⁻¹.", "The search can still miss a lower structure. In 91 settled defects of a random sample, twelve further random starting structures at each charge that they held lowered the least energy at some Fermi level by over 0.1 eV in 11, in r²SCAN's first supercell. The median of those falls was 0.4 eV (17% of the gap), and the largest 1.9 eV. Counting unstable charges too, 27 of 424 states fell by over 0.1 eV. This record's values include no such further random structures.", "To scale any error here, 0.1 eV is 8.7% of this crystal's gap in HSE06. The tests and other runs of ours that the methods' notes cite mostly used earlier builds of the programs."], "on r²SCAN+rVV10": ["Aligned by the mean electrostatic potential, HSE06's valence-band top lies 0.20 eV below r²SCAN+rVV10's, and its conduction-band bottom 0.17 eV above r²SCAN+rVV10's, whose gap is 0.79 eV with the supercell's settings. Unless it is said below, a deep level stays put while those edges move, so its depth changes by that edge's shift.", "With r²SCAN+rVV10, VASP also relaxed the states that are stable or nearly so in a larger supercell, of 128 atoms whose images lie 16.1 Å apart, and corrected them likewise. That changed their energies by +0.31 eV at +1, +0.12 eV at 0 and +0.01 eV at −1. In that cell they and the perfect crystal were last relaxed with four k-points in place of one, which by itself changed their energies by up to 0.01 eV, except that a state with a trapped or a widely spread carrier kept one, and takes that change from a state without it. The results include those changes, while the structures and the relaxation that follows a capture are the first cell's. Any other charge takes the change of the nearest one that was repeated. Counting from the valence-band top, the first cell alone gave (0/−1) at 0.26 eV. A still larger cell might move (0/−1) by up to as much again, either way.", "At a charge of 0 the hole has a wide orbital made of the band's own states, so that hole's energy is counted from the valence-band top, and moves with it from r²SCAN to HSE06.", "At a charge of −1, it has 3 In at 2.76 Å, where Se had 3 In at 2.64 Å, and lies 0.4 Å off the site. At a charge of 0, with one unpaired electron, it has 3 In at 2.77 Å, where Se had 3 In at 2.64 Å, and lies 0.3 Å off the site.", "The following capture's numbers are only for information, and aren't settled, since a carrier has a wide orbital, which so small a cell confines. At a charge of 0 the defect can capture an electron from the conduction-band bottom, which frees 1.00 eV. The atoms then move, by 2.1 amu^½ Å in mass-weighted distance, and give 0.09 eV to phonons, so the emission peaks at 0.91 eV. Of that relaxation, 0.04 eV is the correction for the cell's size, mostly for the ions' polarisation beyond it. The motion and its forces are only those within the cell. They relax too little within the cell for the phonons' energy to be told from noise, but by a classical estimate the band is 0.16 eV wide at half its height at 300 K. As it came, that energy is 17 meV, for a Huang–Rhys factor of 5.2, which is only for information. The two states' parabolas cross 2.4 eV up, which is the classical barrier to capture without light. Any error in HSE06's gap passes into these energies.", "The levels on the other site are only for information, and are from r²SCAN+rVV10's energies in the first supercell, counted from HSE06's valence-band top. On Se2 it costs 0.02 eV less in mid-gap, and has (0/−1) shallow, about 0.04 eV from the valence-band top by a hydrogen-like model.", "With the Fermi level at the valence-band top, the formation energy is 1.61 eV at a charge of +1. By these runs that charge is never stable, and in a larger cell the defect may not keep it.", "The chemical potentials rest on energies at 0 K in r²SCAN+rVV10, by our DFT code, of the elements, the host and any competing phases, each relaxed within its symmetry and searched for lower magnetic states in small cells. Those phases were picked from lists of known and predicted crystals by earlier calculations and learned potentials' estimates, so one may have been missed. Unmeasured cells that seem to be only the host with a little of the guest weren't counted.", "The formation energy depends only on the difference between the two chemical potentials, and other pairs may give the same.", "Only the nearest neighbours are listed, so longer bonds may be left out."], "on HSE06": ["Our DFT code then relaxed the perfect cell and three of the defect's structures in HSE06, on the same lattice but without dispersion forces. The perfect cell's atoms moved by up to 0.02 Å, which gained 0.04 eV, and the defect's structures were given the same moves beforehand. The valence-band top and the gap of 1.15 eV are HSE06's by our DFT code for the crystal's own cell, whose atoms were relaxed likewise, but on a k-mesh and with its symmetry kept. That narrowed the gap by 0.01 eV.", "A carrier is widely spread in the hybrid. In so small a cell such a hole's exchange with itself and the size correction tend to make its level too deep, and it may really be shallow.", "At each structure's end our DFT code searched for a lower electronic state, with the net spin free. The atoms were held in that search, so it can miss a state that is lower only once they have moved. For the states that count it found none more than 0.03 eV lower.", "With r²SCAN+rVV10, VASP also relaxed the states that are stable or nearly so in a larger supercell, of 128 atoms whose images lie 16.1 Å apart, and corrected them likewise. That changed their energies by +0.31 eV at +1, +0.12 eV at 0 and +0.01 eV at −1. In that cell they and the perfect crystal were last relaxed with four k-points in place of one, which by itself changed their energies by up to 0.01 eV, except that a state with a trapped or a widely spread carrier kept one, and takes that change from a state without it. HSE06 wasn't run in that cell, and its energies at those charges are given the same changes. A still larger cell might move a level by up to as much again, either way. Any other charge takes the change of the nearest one that was repeated.", "As the Fermi level rises through the gap, the defect's charge goes from 0 to −1. (0/−1) lies 0.27 eV above the valence-band top and 0.88 eV below the conduction-band bottom. No positive state was found to be stable in the gap (though the crossing (+1/0) lies only 0.16 eV inside the valence band).", "Counting from the valence-band top, the study from r²SCAN+rVV10's energies, in HSE06's gap of 1.16 eV on r²SCAN's structure, has (0/−1) at 0.15 eV.", "At a charge of −1, it has 3 In at 2.76 Å, where Se had 3 In at 2.63 Å, and lies 0.4 Å off the site. At a charge of 0, with one unpaired electron, it has 3 In at 2.76 Å, where Se had 3 In at 2.63 Å, and lies 0.3 Å off the site.", "The defect's own relaxation in HSE06 gained 0.01 eV at +1, 0.01 eV at 0 and 0.00 eV at −1. At a charge of 0 a carrier has a wide orbital, which in so small a cell gains up to 0.09 eV too much by exchange with itself, so it may be bound that much less.", "The following capture's numbers are only for information, and aren't settled, since a carrier has a wide orbital, which so small a cell confines. At a charge of 0 the defect can capture an electron from the conduction-band bottom, which frees 0.88 eV. The atoms then move, by 2.6 amu^½ Å in mass-weighted distance, and give 0.11 eV to phonons, so the emission peaks at 0.77 eV. Of that relaxation, 0.04 eV is the correction for the cell's size, mostly for the ions' polarisation beyond it. The motion and its forces are only those within the cell. They relax too little within the cell for the phonons' energy to be told from noise, but by a classical estimate the band is 0.17 eV wide at half its height at 300 K. As it came, that energy is 16 meV, for a Huang–Rhys factor of 6.5, which is only for information. The two states' parabolas cross 1.4 eV up, which is the classical barrier to capture without light. Any error in HSE06's gap passes into these energies.", "The levels on the other site are only for information, and are from r²SCAN+rVV10's energies in the first supercell, counted from HSE06's valence-band top. On Se2 it costs 0.02 eV less in mid-gap, and has (0/−1) shallow, about 0.04 eV from the valence-band top by a hydrogen-like model.", "Only the nearest neighbours are listed, so longer bonds may be left out."], "on DD-RSH-CAM": ["Our DFT code then relaxed the perfect cell and three of the defect's structures in DD-RSH-CAM, on the same lattice but without dispersion forces. The perfect cell's atoms moved by up to 0.01 Å, which gained 0.04 eV, and the defect's structures were given the same moves beforehand. The valence-band top and the gap of 1.45 eV are DD-RSH-CAM's by our DFT code for the crystal's own cell, whose atoms were relaxed likewise, but on a k-mesh and with its symmetry kept. That narrowed the gap by 0.03 eV. DD-RSH-CAM's share of exact exchange falls from 100% at short range to 14% at long range, which is the inverse of the crystal's electronic permittivity, and is half way between at 0.4 Å.", "At each structure's end our DFT code searched for a lower electronic state, with the net spin free. The atoms were held in that search, so it can miss a state that is lower only once they have moved. For the states that count it found none more than 0.03 eV lower.", "With r²SCAN+rVV10, VASP also relaxed the states that are stable or nearly so in a larger supercell, of 128 atoms whose images lie 16.1 Å apart, and corrected them likewise. That changed their energies by +0.31 eV at +1, +0.12 eV at 0 and +0.01 eV at −1. In that cell they and the perfect crystal were last relaxed with four k-points in place of one, which by itself changed their energies by up to 0.01 eV, except that a state with a trapped or a widely spread carrier kept one, and takes that change from a state without it. DD-RSH-CAM wasn't run in that cell, and its energies at those charges are given the same changes. A still larger cell might move a level by up to as much again, either way. Any other charge takes the change of the nearest one that was repeated.", "Its levels in DD-RSH-CAM aren't settled, since at a charge of 0 a carrier has a wide orbital, which in so small a cell gains up to 0.2 eV too much by exchange with itself.", "Counting from the valence-band top, the study from r²SCAN+rVV10's energies, in HSE06's gap of 1.2 eV, has (0/−1) at 0.15 eV. That puts (0/−1) 1.00 eV below HSE06's conduction-band bottom.", "These further numbers aren't settled. By DD-RSH-CAM's own states, at +1, 0 and −1, (0/−1) lies 0.39 eV above the valence-band top. The energy of so spread a hole depends on the cell. At its one k-point, the perfect crystal's highest filled level lies 0.18 eV below the valence-band top, and the hole gains up to 0.22 eV by exchange with itself."]}, "run_times": ["HSE06 single point, with a search for lower states, in our DFT code, 2 runs (48 atoms): 154 to 233 s each on 8 vCPUs (AMD EPYC, Intel Xeon).", "HSE06 relaxation, with a search for lower states, in our DFT code, 4 runs (48 atoms): 122 to 430 s each on 8 vCPUs (AMD EPYC, Intel Xeon).", "HSE06 band edges of the host in our DFT code (4 atoms): 7 s on 16 vCPUs (AMD EPYC).", "HSE06 relaxation of the host's own cell in our DFT code (4 atoms): 19 s on 8 vCPUs (Intel Xeon).", "HSE06 band edges of the host in our DFT code (4 atoms): 14 s on 8 vCPUs (Intel Xeon).", "DD-RSH-CAM single point, with a search for lower states, in our DFT code (48 atoms): 212 s on 8 vCPUs (AMD EPYC).", "DD-RSH-CAM relaxation, with a search for lower states, in our DFT code, 4 runs (48 atoms): 170 to 757 s each on 8 vCPUs (AMD EPYC, Intel Xeon).", "DD-RSH-CAM band edges of the host in our DFT code (4 atoms): 10 s on 16 vCPUs (AMD EPYC).", "DD-RSH-CAM relaxation of the host's own cell in our DFT code (4 atoms): 23 s on 8 vCPUs (Intel Xeon).", "DD-RSH-CAM band edges of the host in our DFT code (4 atoms): 13 s on 8 vCPUs (AMD EPYC).", "HSE06 single point of a reference in our DFT code, 2 runs (2 to 3 atoms): 17 to 18 s each on 8 vCPUs (AMD EPYC).", "r²SCAN+rVV10 single point, with a search for lower states, in our DFT code, 3 runs (48 atoms): 53 to 151 s each on 8 vCPUs (AMD EPYC, Intel Xeon).", "r²SCAN+rVV10 single point of a reference in our DFT code, 2 runs (2 to 3 atoms): 3 to 10 s each on 8 vCPUs (AMD EPYC)."]}